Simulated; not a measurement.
{"formula": "La6Al3S14", "space_group": "P3", "property": "electric field gradients and quadrupole couplings", "method": {"name": "r²SCAN", "program": "dft", "known_error": "In our tests on 74 crystals, 83 quadrupole couplings of various elements lay typically 10% from the measured ones, and within 25% four times in five, though small ones can be far off."}, "notes": ["The gradients are for atoms at rest. Vzz is the tensor's principal value of largest size. A coupling is the size of eQVzz/h, for the isotope's tabulated quadrupole moment Q (Stone, IAEA, INDC(NDS)-0833, 2021). A site's number counts its element's sites in the structure's order."], "caution": "The crystal's structure or ground state is in some doubt; see the notes after the results.", "structure": {"cell": {"a": 10.254, "c": 5.938}, "sites": [["La", "3d", 0.0347, 0.4678, 0], ["La", "3d", 0.2967, 0.1996, 0.5012], ["Al", "1a", 0, 0, 0.0799], ["Al", "1b", "1/3", "2/3", 0.5829], ["Al", "1c", "2/3", "1/3", 0.7336], ["S", "1a", 0, 0, 0.7087], ["S", "1b", "1/3", "2/3", 0.2112], ["S", "3d", 0.0805, 0.2308, 0.2253], ["S", "3d", 0.186, 0.7503, 0.7281], ["S", "3d", 0.4366, 0.2483, 0.9614], ["S", "3d", 0.5181, 0.1027, 0.5066]], "relaxed_in": "r²SCAN", "starting_structure": "a calculated one from the Alexandria database"}, "values": {"sites": {"La1": {"Vzz_1e21_V_per_m2": 10.8, "asymmetry": 0.63, "isotope": "139La", "quadrupole_coupling_size_MHz": 53.6, "highest_NQR_line_MHz": 11.0}, "La2": {"Vzz_1e21_V_per_m2": 11.3, "asymmetry": 0.73, "isotope": "139La", "quadrupole_coupling_size_MHz": 56.1, "highest_NQR_line_MHz": 11.3}, "Al1": {"Vzz_1e21_V_per_m2": -0.6, "asymmetry": 0.0, "Vzz_axis": "along c (towards a neighbouring S)", "isotope": "27Al", "quadrupole_coupling_size_MHz": 2.12, "highest_NQR_line_MHz": 0.636}, "Al2": {"Vzz_1e21_V_per_m2": -0.47, "asymmetry": 0.0, "Vzz_axis": "along c (towards a neighbouring S)", "isotope": "27Al", "quadrupole_coupling_size_MHz": 1.66, "highest_NQR_line_MHz": 0.498}, "Al3": {"Vzz_1e21_V_per_m2": 0.21, "asymmetry": 0.0, "Vzz_axis": "along c", "isotope": "27Al", "quadrupole_coupling_size_MHz": 0.739, "highest_NQR_line_MHz": 0.222}, "S1": {"Vzz_1e21_V_per_m2": 4.03, "asymmetry": 0.0, "isotope": "33S", "quadrupole_coupling_size_MHz": 6.76, "highest_NQR_line_MHz": 3.38}, "S2": {"Vzz_1e21_V_per_m2": 4.23, "asymmetry": 0.0, "isotope": "33S", "quadrupole_coupling_size_MHz": 7.09, "highest_NQR_line_MHz": 3.55}, "S3": {"Vzz_1e21_V_per_m2": 3.77, "asymmetry": 0.26, "isotope": "33S", "quadrupole_coupling_size_MHz": 6.33, "highest_NQR_line_MHz": 3.2}, "S4": {"Vzz_1e21_V_per_m2": 3.66, "asymmetry": 0.24, "isotope": "33S", "quadrupole_coupling_size_MHz": 6.15, "highest_NQR_line_MHz": 3.11}, "S5": {"Vzz_1e21_V_per_m2": 4.58, "asymmetry": 0.21, "isotope": "33S", "quadrupole_coupling_size_MHz": 7.68, "highest_NQR_line_MHz": 3.87}, "S6": {"Vzz_1e21_V_per_m2": 4.65, "asymmetry": 0.29, "isotope": "33S", "quadrupole_coupling_size_MHz": 7.8, "highest_NQR_line_MHz": 3.95}}}, "ground_state": {"method": "r²SCAN", "program": "dft", "energy_above_hull_meV_per_atom": 42, "magnetic_order": "none"}, "notes_on_the_results": {"notes": ["By Löwdin's projections, Al1's p orbital along the axis of Vzz holds 0.57 electrons, and the two across it 0.55 each on average; Al2's p orbital along the axis of Vzz holds 0.57 electrons, and the two across it 0.55 each on average; Al3's p orbital along the axis of Vzz holds 0.56 electrons, and the two across it 0.58 each on average. These counts move charge from anions to cations, so they compare only between sites with like neighbours, and to about 0.03 electron. In our tests an imbalance of under 0.2 electron followed the gradient poorly.", "At La1, La2, S1, S2, S3, S4, S5 and S6, a coarser mesh of k-points may change the gradient by up to a quarter, or by 0.04 × 10²¹ V/m² where it is small.", "The remaining notes are on the crystal's structure and ground state.", "The ground state's Fermi level lies about 0.3 eV below a gap of about 2.5 eV, with 1 hole between them for every 23 atoms. A functional without exact exchange, or a high symmetry, can spread out a carrier that the real crystal traps."]}, "run_times": {"this_property": ["r²SCAN single point with electric field gradients, 2 runs (23 atoms): 23 s (225 k-points) and 41 s (384 k-points) on 16 vCPUs (AMD EPYC).", "r²SCAN single point (23 atoms, 225 k-points): 44 s on 16 vCPUs (AMD EPYC).", "Together these used 29 vCPU-minutes."]}}